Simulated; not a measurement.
{"formula": "Sc4MgZr", "space_group": "C2/m", "property": "relaxed structure and formation energy", "method": {"name": "r²SCAN", "program": "dft", "known_error": "On alloys and other crystals with few anions or none in our tests, it missed measured formation enthalpies by 0.05 eV per atom and volumes by 1.5% on average. Its competing phases and elements may have used any of our builds. Put on one zero, their energies agreed within 0.13 meV per atom in nine of ten, but about one magnetic run in fifty ended in another state."}, "notes": ["A learned potential took the relaxation's first steps, and DFT finished it. No distortion of lower symmetry was looked for, except any that an order of spins or orbitals brings, so the crystal may be unstable against one.", "The hull is built from a list of measured and predicted phases of these elements, in the same method. Most of those were relaxed by a learned potential and then loosely by DFT, which in a few left the potential's cell as it was.", "In our tests the cohesive energies of 22 transition metals missed by 0.4 eV per atom on average, and a compound carries its elements' errors in proportion.", "The states at the Fermi level are averaged over about 0.1 eV.", "A label such as Sc1 counts that element's sites, in the structure's order.", "The formation energy is relative to hcp Sc (ferromagnetic in r²SCAN, unlike the real metal; the moments lower that metal by about 40 meV per Sc atom), hcp Mg and ω-Zr (lower in r²SCAN than its usual form).", "Our list of phases has no other structure of this formula, so none was compared.", "r²SCAN can give a metal moments that are too large, or that the real one lacks, and can choose the wrong order."], "structure": {"cell": {"a": 10.23, "b": 4.612, "c": 6.531, "beta": 109.08}, "sites": [["Sc", "4i", 0.3325, 0, 0.1751], ["Sc", "4i", 0.3347, 0, 0.6595], ["Mg", "2a", 0, 0, 0], ["Zr", "2c", 0, 0, 0.5]], "relaxed_in": "r²SCAN", "before_relaxation": {"source": "a calculated one from the Alexandria database", "space_group": "C2/m", "cell": {"a": 10.149, "b": 4.566, "c": 6.513, "beta": 108.69}, "sites": [["Sc", "4i", 0.334, 0, 0.1781], ["Sc", "4i", 0.335, 0, 0.6581], ["Mg", "2a", 0, 0, 0], ["Zr", "2c", 0, 0, 0.5]]}}, "values": {"formation_energy_eV_per_atom": 0.058, "energy_above_hull_meV_per_atom": 79, "cohesive_energy_eV_per_atom": 3.86, "band_gap_eV": 0.0, "states_at_fermi_level_per_eV_per_atom": 1.04, "unenhanced_sommerfeld_coefficient_mJ_per_K2_per_mol_of_atoms": 2.45, "density_g_per_cm3": 3.37, "volume_Å3_per_atom": 24.27, "magnetic_order": "antiferromagnetic", "kind_of_order_is_decided_in_this_method": true, "net_moment_μB_per_formula_unit": 0.0, "dimensions_of_bonding": 3, "is_polar": false, "nearest_neighbours_Å": {"Sc–Sc": 3.16, "Sc–Mg": 3.21, "Sc–Zr": 3.22}, "neighbours": {"Sc1": "7 Sc at 3.16 to 3.37 Å, 3 Mg (1 at 3.21 and 2 at 3.29 Å) and 2 Zr at 3.22 Å [cuboctahedron]", "Sc2": "7 Sc at 3.16 to 3.37 Å, 3 Zr (2 at 3.23 and 1 at 3.24 Å) and 2 Mg at 3.27 Å [cuboctahedron]", "Mg": "10 Sc (2 at 3.21, 4 at 3.27 and 4 at 3.29 Å) and 2 Zr at 3.27 Å [cuboctahedron]", "Zr": "10 Sc (4 at 3.22, 4 at 3.23 and 2 at 3.24 Å) and 2 Mg at 3.27 Å [cuboctahedron]"}, "lowest_mixture_of_other_formulas": [{"formula": "Sc2MgZr", "space_group": "P4/mmm", "share_of_atoms": 0.667, "formation_energy_eV_per_atom": -0.032, "structure_is_from": "OQMD"}, {"formula": "Sc", "share_of_atoms": 0.333}], "energy_above_that_mixture_meV_per_atom": 79}, "run_times": {"relaxation_and_ground_state": ["The learned potential PET-MAD, first guess at the structure, which DFT may not use (6 atoms): 16 s on 4 vCPUs (Intel Xeon).", "r²SCAN single point, 5 runs (6 atoms): from 15 s (288 k-points, light settings) to 93 s (288 k-points, spin-polarised, light settings) on 4 vCPUs (Intel Xeon), summing to 4.1 min.", "r²SCAN single point, 14 runs (spin-polarised): from 9 s to 47 s (both of those: 12 atoms, 144 k-points, light settings) on 16 vCPUs, summing to 4.5 min.", "r²SCAN relaxation, 2 runs (spin-polarised, 5 steps): 23 s (6 atoms, 288 k-points) and 60 s (12 atoms, 140 k-points) on 16 vCPUs (AMD EPYC).", "r²SCAN single point with band energies (12 atoms, 336 k-points, bands at 394 k-points, spin-polarised): 55 s on 16 vCPUs (AMD EPYC).", "Together these used 2.1 vCPU-hours."]}}